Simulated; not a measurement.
{"formula": "Cu2Zn(SO3)2·2H2O", "space_group": "P2_1/c", "property": "relaxed structure and formation energy", "method": {"name": "r²SCAN", "program": "dft", "known_error": "On oxides and halides in our tests, it missed measured formation enthalpies by 0.07 eV per atom and volumes by 1% on average. Its competing phases and elements may have used any of our builds. Put on one zero, their energies agreed within 0.13 meV per atom in nine of ten, but about one magnetic run in fifty ended in another state."}, "notes": ["DFT took every step of the relaxation. No distortion of lower symmetry was looked for, except any that an order of spins or orbitals brings, so the crystal may be unstable against one.", "The hull is built from a list of measured and predicted phases of these elements, in the same method. Most of those were relaxed by a learned potential and then loosely by DFT, which in a few left the potential's cell as it was.", "In our tests the cohesive energies of 22 transition metals missed by 0.4 eV per atom on average, and a compound carries its elements' errors in proportion.", "The formation energy leaves out zero-point energy, which matters with so much hydrogen.", "A label such as H1 counts that element's sites, in the structure's order.", "r²SCAN binds monovalent Cu in oxides too weakly against divalent Cu and the metal, by about 0.1 eV for each Cu atom in our test against measurement. So it makes Cu₂O unstable against CuO and Cu, though the real one is stable.", "r²SCAN puts Cu's and Ag's filled d levels too high, so such a compound's gap is typically 0.8 to 1.5 eV too narrow, and can close."], "values": {"formation_energy_eV_per_atom": -1.093, "energy_above_hull_meV_per_atom": 89, "cohesive_energy_eV_per_atom": 3.87, "band_gap_eV": 4.05, "gap_is_direct": false, "least_direct_gap_eV": 4.16, "density_g_per_cm3": 3.67, "volume_Å3_per_atom": 10.35, "magnetic_order": "none", "dimensions_of_bonding": 3, "is_polar": false, "nearest_neighbours_Å": {"H–O": 0.97, "S–O": 1.52, "Zn–O": 2.03, "Cu–S": 2.09}, "neighbours": {"Cu": "1 S at 2.09 Å and 3 O (1 at 2.10, 1 at 2.11 and 1 at 2.12 Å) [CuSO₃, with angles of 79 to 131°]", "Zn": "6 O (2 at 2.03, 2 at 2.13 and 2 at 2.16 Å) [ZnO₆ octahedron, angles 78 to 102°]", "H1": "1 O at 0.97 Å, facing 1 O at 2.09 Å (O–H···O 141°)", "H2": "1 O at 0.98 Å, facing 1 O at 1.72 Å (O–H···O 164°)", "S": "3 O (1 at 1.52 and 2 at 1.53 Å) and 1 Cu at 2.09 Å", "O1 and O2": "1 S at 1.53 Å, 1 Cu at 2.11 to 2.12 Å and 1 Zn at 2.13 to 2.16 Å", "O3": "1 S at 1.52 Å and 1 Cu at 2.10 Å (S–O–Cu 124°)", "O4": "2 H at 0.97 and 0.98 Å (105° apart) and 1 Zn at 2.03 Å"}, "shortest_distances_of_other_pairs_Å": {"Cu–Zn": 3.26, "Cu–Cu": 3.34}, "lowest_mixture_of_other_formulas": [{"formula": "ZnSO4·H2O", "space_group": "C2/c", "share_of_atoms": 0.529, "formation_energy_eV_per_atom": -1.427, "structure_is_from": "the Materials Project"}, {"formula": "CuSO4·3H2O", "space_group": "Cc", "share_of_atoms": 0.221, "formation_energy_eV_per_atom": -1.135, "structure_is_from": "the Materials Project"}, {"formula": "CuSO4·H2O", "space_group": "P-1", "share_of_atoms": 0.132, "formation_energy_eV_per_atom": -1.187, "structure_is_from": "the Materials Project"}, {"formula": "Cu3S2", "space_group": "P-42_1m", "share_of_atoms": 0.073, "formation_energy_eV_per_atom": -0.267, "structure_is_by_analogy": true}, {"formula": "Cu", "share_of_atoms": 0.044}], "energy_above_that_mixture_meV_per_atom": 89}, "measured": ["The calculation began from the structure of COD 1518060 (Revue de Chimie Minerale 21, 701, 1984).", "Measured: volume 10.44 Å³/atom (293 K, diffraction)."], "structure": {"cell": {"a": 5.607, "b": 7.781, "c": 9.621, "beta": 123.03}, "sites": [["Cu", "4e", 0.1924, 0.1202, 0.4521], ["Zn", "2a", 0, 0, 0], ["H", "4e", 0.504, 0.6109, 0.6253], ["H", "4e", 0.4757, 0.5873, 0.3545], ["S", "4e", 0.1274, 0.632, 0.8644], ["O", "4e", 0.0404, 0.242, 0.5851], ["O", "4e", 0.0491, 0.1424, 0.825], ["O", "4e", 0.3999, 0.731, 0.9244], ["O", "4e", 0.4302, 0.5147, 0.6551]], "relaxed_in": "r²SCAN", "before_relaxation": {"source": "a measured one from the Crystallography Open Database", "space_group": "P2_1/c", "cell": {"a": 5.665, "b": 7.81, "c": 9.598, "beta": 123.3}, "sites": [["Cu", "4e", 0.2008, 0.1221, 0.4564], ["Zn", "2a", 0, 0, 0], ["H", "4e", 0.4, 0.601, 0.59], ["H", "4e", 0.482, 0.51, 0.242], ["S", "4e", 0.127, 0.6341, 0.8629], ["O", "4e", 0.0387, 0.2427, 0.588], ["O", "4e", 0.0509, 0.1383, 0.8266], ["O", "4e", 0.3946, 0.7331, 0.9211], ["O", "4e", 0.43, 0.5122, 0.6589]]}}, "notes_on_the_results": {"notes": ["Through its 3 O, Cu shares an edge with 1 Zn, and corners with 3 S. Through its 6 O, Zn shares edges with 2 Cu, and corners with 4 S. Through its 3 O, S shares corners with 3 Cu and 2 Zn.", "Started from a learned potential's guess instead, DFT ends with 20 of the 34 atoms over 0.15 Å from the places that are given, by up to 2.12 Å for H. That is 497 meV higher for all 34 atoms together, or 15 meV per atom.", "The formation energy is relative to fcc Cu, hcp Zn, H₂ molecules, orthorhombic S₈ and O₂ molecules.", "Another structure of this formula, one from the Materials Project in space group P2_1/c too but with its atoms arranged differently, lies 15 meV per atom above the crystal.", "No moments survive from a start with parallel spins.", "The band gap is indirect, from a point near k = (0.5, 0, −0.33) to the zone-boundary point k = (0, 0.5, 0.5). The least direct gap lies at the zone-boundary point k = (0, 0.5, 0.5). Here k is in the reciprocal axes of the conventional cell."]}, "run_times": {"relaxation_and_ground_state": ["The learned potential PET-MAD, first guess at the structure, which DFT may not use (34 atoms): 17 s on 4 vCPUs (AMD EPYC).", "r²SCAN single point, 4 runs (34 atoms): from 10 s (24 k-points, spin-polarised) to 14 s (112 k-points) on 16 vCPUs (AMD EPYC), summing to 48 s.", "r²SCAN relaxation, 3 runs (34 atoms): from 9 s (24 k-points, 8 steps) to 18 s (16 k-points, 15 steps) on 16 vCPUs (AMD EPYC), summing to 39 s.", "r²SCAN single point with band energies, 2 runs (34 atoms, 24 k-points): 11 s (bands at 28 k-points) and 16 s (bands at 75 k-points) on 16 vCPUs (AMD EPYC).", "Together these used 32 vCPU-minutes."]}}